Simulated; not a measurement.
{"formula": "Sc2Ti2BiSb", "space_group": "I4mm", "property": "altermagnetism and spin splitting", "method": {"name": "r²SCAN", "program": "dft", "known_error": "Its classing of a given order agreed with a second analysis for all 137 antiferromagnets in our tests, so it is as sure as the calculated order and structure."}, "notes": ["In the calculated order, spins are opposed in half of the Ti–Ti pairs at 2.93 Å and in all at 4.14 Å. The real crystal's pattern can be another.", "The values leave out spin–orbit coupling.", "The remaining notes are on the crystal's structure and ground state.", "r²SCAN can give a metal moments that are too large, or that the real one lacks, and can choose the wrong order."], "caution": "The crystal's structure or ground state is in some doubt; see the notes after the results.", "structure": {"cell": {"a": 4.141, "c": 15.357}, "sites": [["Sc", "2a", 0, 0, 0], ["Sc", "2a", 0, 0, 0.3383], ["Ti", "4b", 0, 0.5, 0.1645], ["Bi", "2a", 0, 0, 0.8041], ["Sb", "2a", 0, 0, 0.5312]], "relaxed_in": "r²SCAN", "starting_structure": "a calculated one from the Open Quantum Materials Database"}, "values": {"is_altermagnet": false, "largest_spin_moment_within_a_sphere_μB": 1.21, "best_other_order_less_best_altermagnet_meV_per_magnetic_atom": -85}, "ground_state": {"method": "r²SCAN", "program": "dft", "energy_above_hull_meV_per_atom": 47, "magnetic_order": "antiferromagnetic"}, "notes_on_the_results": {"notes": ["It isn't an altermagnet, since a translation takes one spin's atoms to the other's, which makes the two spins' bands the same at every k-point. Of the orders that were searched, the best altermagnet lies 85 meV per Ti higher. That compares the best order of each sort on the structure and k-points of the search's rougher runs, and so leaves out what each gains by relaxing.", "The remaining notes are on the crystal's structure and ground state.", "In its magnetic order, a distortion strains the crystal by up to 0.3%, which is averaged out in the structure that is given."]}}